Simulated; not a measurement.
{"material": "amorphous SiO₂/largely crystalline HfO₂ with an oxide layer of 75% Ag and 25% Sr", "family": "dipole layers between amorphous silica and largely crystalline hafnia", "design": {"dopant": "Ag", "codopant": "Sr", "share": 25}, "added_cations_1e14_per_cm2": {"Ag": 5.44, "Sr": 1.81}, "method": "Learned potentials made this structure. NEP89 quenched the two films, and PET-MAD relaxed them, and then, with every mass set to 25 u, melted the middle of the stack at 5000 K, held it at 3200 K for 4.5 ps, cooled it to 1400 K in 9 ps and then to 100 K, and relaxed it. r²SCAN at 500 eV (PAW, Γ point, dipole correction) then relaxed it for up to 12 steps, towards 0.12 eV/Å. Atoms tagged 0 stayed where the potentials put them, and those tagged 2 moved as one body. The undoped stacks' and crystalline oxides' values were calculated beforehand in the DFT code, with the same PAW files. A threshold shift is the vacuum step of a blank, which is the same stack with a layer of HfO₂, less this stack's.", "check_against_measurements": "This method missed its check: for six elements, differences between mean shifts were 0.32 V off, where 0.25 was allowed and predicting no change gives 0.44. That supports a large change's direction, and not its size. The other quantities are unchecked. No measured shift was compared for Ag. Measured with Sr alone, in other stacks: the most negative of five caps of unknown dose (Kirsch et al., Applied Physics Letters, 2008), whose shifts were 0.25 to 0.6 V in size (Sivasubramani et al., VLSI Symposium 2007).", "limits": "There is no silicon channel, gate metal or fixed charge, and the layer was put at the interface by hand. The potentials have no explicit long-range electrostatics. PET-MAD's energies favour large dipoles more than r²SCAN's do, so it probably exaggerates differences between layers. The slab's free faces can set its gap. The melt's height is fixed by an assumed volume for each oxide, which the added thickness mostly repeats.", "note": "This is one small glass. Its step scatters from glass to glass by 0.6 to 1.2 V, depending on the layer, so only the mean of many is a prediction. A state's shares are as the DFT code divides it among the atoms, and another division would give other shares.", "zero_of_the_shifts": "The blank only adds HfO₂ to HfO₂, which should shift nothing, yet its vacuum step lies 0.26 ± 0.05 V from that of the stack with no layer, for an unknown cause. So the zero of these shifts is unsure by about that much, and those from the blank were mostly more negative than the measured ones.", "threshold_shift_of_all_cells_V": {"mean": -1.051, "standard_error": 0.075, "cells": 123, "mean_from_the_stack_with_no_layer": -0.787}, "r2SCAN": {"vacuum_step_hafnia_less_silica_eV": -0.635, "slab_gap_eV": 2.651, "highest_filled_state_shares": {"Si": 0.02, "O": 0.41, "Hf": 0.0, "Sr": 0.0, "Ag": 0.57}, "lowest_empty_state_shares": {"Si": 0.04, "O": 0.46, "Hf": 0.09, "Sr": 0.02, "Ag": 0.39}, "threshold_shift_V": -1.197, "largest_force_left_eV_per_angstrom": 0.109, "dopants": {"Ag": {"effective_coordination_number": 2.28, "oxygen_bond_angstrom": 2.204, "share_of_its_oxygens_on_Si": 0.75, "share_of_its_oxygens_on_Hf": 0.33}, "Sr": {"effective_coordination_number": 4.86, "oxygen_bond_angstrom": 2.47, "share_of_its_oxygens_on_Si": 0.7, "share_of_its_oxygens_on_Hf": 0.4}}, "Si_O_Si_bridges": 43, "oxygens_on_one_Si": 11, "O_O_bonds": 0}, "structure_from_the_learned_potentials": {"cell_angstrom": [10.5, 10.5, 29.0], "elements": "Si O O O O Si O Si O O O O O O O O Si O O O O Si Si O Si Si Si Si O O O O O O O O O Si O O O Si Si O O O Si O Si Si Si Si O O Si O O O O O O O Si Si O O Si Si O Si O O Hf O O O Hf O O Hf O Hf Hf Hf O O O Hf Hf Hf O O O O O O O O O O O Hf O Hf Hf O O O Hf Hf O Hf O Hf O O O O O Hf Hf O O O O O Hf O O O O Hf Hf O Hf O O O O O O O Hf Hf Sr Ag Ag Ag O O Sr Ag Ag Ag O O O", "tags": "1111100110011010000000000111011101111111110010011001101101101011000000012121111111212112121212121221222211211111112122222122211122122111222212221111111111111", "positions_angstrom": [[2.593, 0.314, 11.12], [6.817, 3.021, 10.746], [7.84, 0.631, 11.816], [9.439, 9.033, 12.842], [4.091, 0.243, 10.442], [8.188, 0.898, 6.964], [1.486, 5.811, 5.316], [3.434, 10.47, 13.96], [7.967, 6.95, 13.242], [5.612, 6.841, 7.312], [10.018, 4.666, 8.575], [9.243, 2.845, 11.544], [9.08, 6.008, 16.701], [2.063, 1.444, 7.935], [8.93, 9.274, 10.396], [3.98, 1.221, 5.987], [5.26, 0.381, 6.558], [0.76, 6.857, 7.631], [5.217, 0.581, 8.158], [10.128, 4.132, 6.068], [8.543, 2.496, 7.291], [6.962, 6.324, 8.11], [1.515, 7.2, 6.225], [6.756, 0.891, 6.152], [4.861, 9.972, 9.266], [9.504, 7.446, 13.204], [0.278, 2.277, 11.2], [7.626, 3.378, 14.7], [9.312, 0.175, 5.99], [2.284, 5.817, 12.52], [6.324, 5.258, 12.052], [10.283, 6.476, 12.132], [3.102, 7.544, 6.438], [9.218, 3.295, 14.884], [2.748, 10.038, 12.503], [2.706, 9.432, 14.975], [6.264, 9.382, 9.915], [10.452, 6.645, 16.077], [1.661, 10.18, 9.958], [0.132, 1.838, 9.554], [6.526, 5.456, 9.427], [7.778, 2.283, 11.844], [1.259, 4.335, 6.029], [4.125, 8.691, 8.573], [1.349, 5.814, 9.972], [7.865, 5.227, 7.245], [2.407, 1.551, 6.305], [5.423, 6.923, 13.91], [6.653, 6.009, 13.459], [0.943, 5.465, 8.452], [9.067, 4.085, 7.324], [7.776, 9.166, 9.281], [7.191, 2.621, 13.328], [0.387, 9.993, 7.854], [9.197, 10.192, 11.741], [7.023, 4.886, 14.588], [1.448, 0.438, 5.609], [2.072, 1.848, 11.298], [6.923, 2.676, 16.008], [7.754, 7.709, 8.543], [0.88, 3.863, 11.595], [8.077, 10.421, 8.31], [6.021, 4.472, 10.654], [1.024, 5.522, 11.58], [0.643, 8.482, 5.672], [5.111, 9.277, 6.233], [0.287, 9.986, 6.231], [4.492, 8.036, 7.116], [2.027, 2.975, 5.571], [0.948, 0.635, 8.856], [1.867, 4.512, 7.532], [3.248, 1.582, 14.172], [8.509, 9.706, 22.146], [0.837, 7.424, 17.263], [4.628, 9.699, 23.632], [6.018, 2.606, 19.543], [10.046, 0.947, 19.599], [6.197, 0.698, 17.832], [8.735, 0.863, 18.07], [2.319, 6.175, 18.355], [0.85, 6.375, 19.74], [4.832, 7.989, 19.507], [0.674, 0.945, 23.243], [0.017, 3.73, 16.3], [7.394, 0.957, 21.863], [8.781, 6.011, 19.797], [6.326, 8.034, 17.85], [5.926, 0.952, 23.257], [7.577, 6.366, 18.163], [3.266, 6.19, 22.152], [3.568, 9.664, 19.98], [1.819, 9.692, 23.67], [6.052, 6.307, 19.707], [4.628, 6.194, 23.634], [3.528, 6.23, 20.011], [1.82, 6.19, 23.671], [1.256, 2.262, 16.705], [7.073, 6.206, 23.684], [1.823, 2.691, 23.67], [8.81, 8.145, 18.148], [4.678, 4.45, 21.669], [0.676, 7.943, 23.248], [4.674, 0.947, 21.671], [0.675, 4.443, 23.246], [2.41, 2.806, 18.298], [0.837, 2.506, 19.59], [4.631, 2.702, 23.626], [0.893, 5.386, 15.605], [7.409, 2.568, 18.054], [10.231, 8.056, 19.519], [3.641, 4.495, 18.056], [4.761, 0.868, 19.519], [3.5, 1.154, 17.964], [10.116, 4.346, 19.551], [9.921, 0.957, 21.659], [3.562, 2.709, 20.052], [9.926, 7.951, 21.664], [4.678, 7.942, 21.674], [9.878, 9.706, 23.617], [5.925, 4.452, 23.259], [8.511, 6.206, 22.152], [0.668, 9.792, 19.179], [7.396, 7.954, 21.866], [7.074, 2.704, 23.679], [7.071, 9.704, 23.676], [8.78, 9.725, 20.105], [5.089, 4.487, 19.536], [6.067, 9.669, 19.88], [2.147, 0.942, 21.855], [9.88, 6.201, 23.625], [9.195, 3.63, 17.824], [8.509, 2.707, 22.148], [3.264, 9.693, 22.153], [1.075, 4.52, 18.083], [7.478, 9.689, 18.495], [5.035, 10.127, 13.954], [9.923, 4.454, 21.663], [2.152, 7.941, 21.862], [7.396, 4.459, 21.868], [2.148, 4.442, 21.857], [8.751, 2.721, 20.043], [9.882, 2.702, 23.619], [5.927, 7.95, 23.261], [3.264, 2.694, 22.148], [3.257, 3.618, 12.636], [5.916, 8.788, 12.44], [4.662, 7.543, 15.829], [4.85, 2.318, 15.356], [10.452, 0.71, 11.852], [10.158, 7.482, 14.708], [2.167, 9.733, 17.23], [2.526, 7.552, 13.779], [5.69, 10.316, 15.935], [3.392, 2.972, 9.152], [6.642, 4.54, 18.048], [3.594, 7.704, 17.839], [4.463, 4.131, 10.584]]}, "structure_after_r2SCAN": {"cell_angstrom": [10.5, 10.5, 29.0], "elements": "Si O O O O Si O Si O O O O O O O O Si O O O O Si Si O Si Si Si Si O O O O O O O O O Si O O O Si Si O O O Si O Si Si Si Si O O Si O O O O O O O Si Si O O Si Si O Si O O Hf O O O Hf O O Hf O Hf Hf Hf O O O Hf Hf Hf O O O O O O O O O O O Hf O Hf Hf O O O Hf Hf O Hf O Hf O O O O O Hf Hf O O O O O Hf O O O O Hf Hf O Hf O O O O O O O Hf Hf Sr Ag Ag Ag O O Sr Ag Ag Ag O O O", "tags": "1111100110011010000000000111011101111111110010011001101101101011000000012121111111212112121212121221222211211111112122222122211122122111222212221111111111111", "positions_angstrom": [[2.585, 0.255, 11.094], [6.902, 2.919, 10.555], [7.872, 0.534, 11.724], [9.43, 8.92, 12.81], [4.093, 0.243, 10.437], [8.188, 0.898, 6.964], [1.486, 5.811, 5.316], [3.52, 10.294, 13.803], [8.092, 6.717, 13.189], [5.612, 6.841, 7.312], [10.018, 4.666, 8.575], [9.255, 2.766, 11.584], [9.222, 5.564, 16.482], [2.063, 1.444, 7.935], [8.975, 9.202, 10.356], [3.98, 1.221, 5.987], [5.26, 0.381, 6.558], [0.76, 6.857, 7.631], [5.217, 0.581, 8.158], [10.128, 4.132, 6.068], [8.543, 2.496, 7.291], [6.962, 6.324, 8.11], [1.515, 7.2, 6.225], [6.756, 0.891, 6.152], [4.861, 9.972, 9.266], [9.575, 7.328, 13.137], [0.282, 2.217, 11.208], [7.593, 3.162, 14.542], [9.312, 0.175, 5.99], [2.398, 5.675, 12.451], [6.45, 5.076, 11.97], [10.409, 6.44, 12.054], [3.102, 7.544, 6.438], [9.191, 3.061, 14.631], [2.709, 9.88, 12.409], [2.872, 9.234, 14.843], [6.271, 9.373, 9.897], [10.545, 6.318, 15.883], [1.676, 10.149, 9.909], [0.118, 1.815, 9.558], [6.521, 5.429, 9.394], [7.774, 2.178, 11.728], [1.259, 4.335, 6.029], [4.125, 8.691, 8.573], [1.434, 5.758, 9.945], [7.865, 5.227, 7.245], [2.407, 1.551, 6.305], [5.524, 6.781, 13.731], [6.749, 5.826, 13.372], [0.943, 5.465, 8.452], [9.067, 4.085, 7.324], [7.79, 9.161, 9.272], [7.061, 2.501, 13.157], [0.387, 9.993, 7.854], [9.226, 10.101, 11.714], [7.006, 4.691, 14.527], [1.448, 0.438, 5.609], [2.063, 1.781, 11.304], [6.957, 2.364, 15.819], [7.754, 7.709, 8.543], [0.887, 3.8, 11.564], [8.077, 10.421, 8.31], [6.083, 4.359, 10.565], [1.111, 5.436, 11.539], [0.643, 8.482, 5.672], [5.111, 9.277, 6.233], [0.287, 9.986, 6.231], [4.492, 8.036, 7.116], [2.027, 2.975, 5.571], [0.948, 0.635, 8.856], [1.867, 4.512, 7.532], [3.311, 1.397, 14.036], [8.561, 9.276, 21.865], [0.899, 7.054, 17.102], [4.68, 9.269, 23.351], [6.063, 2.194, 19.306], [10.097, 0.511, 19.327], [6.262, 0.316, 17.571], [8.804, 0.438, 17.789], [2.382, 5.76, 18.114], [0.926, 5.953, 19.51], [4.904, 7.578, 19.25], [0.726, 0.515, 22.962], [0.038, 3.435, 16.026], [7.446, 0.527, 21.582], [8.851, 5.612, 19.528], [6.378, 7.607, 17.596], [5.978, 0.522, 22.976], [7.62, 5.952, 17.918], [3.318, 5.76, 21.871], [3.617, 9.254, 19.688], [1.871, 9.262, 23.389], [6.123, 5.898, 19.455], [4.68, 5.764, 23.353], [3.603, 5.785, 19.743], [1.873, 5.76, 23.39], [1.285, 1.957, 16.376], [7.126, 5.776, 23.403], [1.876, 2.261, 23.389], [8.858, 7.722, 17.863], [4.73, 4.02, 21.388], [0.729, 7.513, 22.966], [4.727, 0.517, 21.39], [0.728, 4.013, 22.965], [2.448, 2.408, 17.982], [0.877, 2.075, 19.27], [4.684, 2.272, 23.344], [0.984, 5.09, 15.339], [7.479, 2.155, 17.841], [10.278, 7.611, 19.24], [3.702, 4.086, 17.758], [4.808, 0.47, 19.235], [3.564, 0.771, 17.658], [10.175, 3.922, 19.276], [9.973, 0.527, 21.378], [3.594, 2.297, 19.758], [9.978, 7.521, 21.382], [4.731, 7.512, 21.393], [9.931, 9.276, 23.336], [5.977, 4.022, 22.978], [8.564, 5.776, 21.871], [0.711, 9.362, 18.947], [7.449, 7.524, 21.585], [7.126, 2.274, 23.398], [7.123, 9.274, 23.395], [8.814, 9.297, 19.818], [5.135, 4.073, 19.263], [6.12, 9.266, 19.594], [2.2, 0.512, 21.574], [9.932, 5.77, 23.344], [9.253, 3.22, 17.567], [8.562, 2.277, 21.867], [3.316, 9.263, 21.872], [1.124, 4.137, 17.817], [7.53, 9.276, 18.208], [5.113, 9.982, 13.649], [9.975, 4.024, 21.382], [2.204, 7.511, 21.581], [7.448, 4.029, 21.587], [2.2, 4.012, 21.576], [8.794, 2.289, 19.763], [9.934, 2.272, 23.338], [5.979, 7.52, 22.98], [3.316, 2.264, 21.867], [3.353, 3.48, 12.622], [5.831, 8.493, 12.169], [4.733, 7.224, 15.653], [4.816, 2.064, 15.384], [10.472, 0.624, 11.839], [10.235, 7.313, 14.634], [2.242, 9.314, 17.06], [2.648, 7.387, 13.686], [5.836, 10.008, 15.613], [3.386, 2.944, 9.122], [6.702, 4.128, 17.828], [3.648, 7.293, 17.61], [4.526, 4.014, 10.54]]}, "run_times": ["melt and quench of 2 cells with the learned potential PET-MAD, 64 runs (157 atoms): 2,708 to 5,599 s each on 4 vCPUs (AMD EPYC, Intel Xeon).", "r²SCAN relaxation, 125 runs (157 atoms): 108 to 845 s each on 16 vCPUs (AMD EPYC, Intel Xeon).", "HSE06 single point, 4 runs (157 atoms): 424 to 968 s each on 16 vCPUs (AMD EPYC, Intel Xeon)."]}